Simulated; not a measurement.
{"material": "amorphous SiO₂/largely crystalline HfO₂ with an oxide layer of 75% Be and 25% Ce", "family": "dipole layers between amorphous silica and largely crystalline hafnia", "design": {"dopant": "Be", "codopant": "Ce", "share": 25}, "added_cations_1e14_per_cm2": {"Be": 5.44, "Ce": 1.81}, "method": "Learned potentials made this structure. NEP89 quenched the two films, and PET-MAD relaxed them, and then, with every mass set to 25 u, melted the middle of the stack at 5000 K, held it at 3200 K for 4.5 ps, cooled it to 1400 K in 9 ps and then to 100 K, and relaxed it. r²SCAN at 500 eV (PAW, Γ point, dipole correction) then relaxed it for up to 12 steps, towards 0.12 eV/Å. Atoms tagged 0 stayed where the potentials put them, and those tagged 2 moved as one body. The undoped stacks' and crystalline oxides' values were calculated beforehand in the DFT code, with the same PAW files. A threshold shift is the vacuum step of a blank, which is the same stack with a layer of HfO₂, less this stack's.", "check_against_measurements": "This method missed its check: for six elements, differences between mean shifts were 0.32 V off, where 0.25 was allowed and predicting no change gives 0.44. That supports a large change's direction, and not its size. The other quantities are unchecked. No measured shift was compared for Be. No measured shift was compared for Ce.", "limits": "There is no silicon channel, gate metal or fixed charge, and the layer was put at the interface by hand. The potentials have no explicit long-range electrostatics. PET-MAD's energies favour large dipoles more than r²SCAN's do, so it probably exaggerates differences between layers. The slab's free faces can set its gap. The melt's height is fixed by an assumed volume for each oxide, which the added thickness mostly repeats.", "note": "This is one small glass. Its step scatters from glass to glass by 0.6 to 1.2 V, depending on the layer, so only the mean of many is a prediction. A state's shares are as the DFT code divides it among the atoms, and another division would give other shares.", "zero_of_the_shifts": "The blank only adds HfO₂ to HfO₂, which should shift nothing, yet its vacuum step lies 0.26 ± 0.05 V from that of the stack with no layer, for an unknown cause. So the zero of these shifts is unsure by about that much, and those from the blank were mostly more negative than the measured ones. This layer's mean shift is negative from the blank and positive from the stack with no layer, so the calculation doesn't show which way it moves a threshold.", "threshold_shift_of_all_cells_V": {"mean": -0.1, "standard_error": 0.067, "cells": 124, "mean_from_the_stack_with_no_layer": 0.153}, "r2SCAN": {"vacuum_step_hafnia_less_silica_eV": 0.482, "slab_gap_eV": 1.605, "highest_filled_state_shares": {"O": 0.93, "Si": 0.0, "Hf": 0.02, "Ce": 0.02, "Be": 0.03}, "lowest_empty_state_shares": {"O": 0.05, "Si": 0.0, "Hf": 0.0, "Ce": 0.95, "Be": 0.0}, "threshold_shift_V": -1.82, "largest_force_left_eV_per_angstrom": 0.087, "dopants": {"Be": {"effective_coordination_number": 3.15, "oxygen_bond_angstrom": 1.575, "share_of_its_oxygens_on_Si": 0.44, "share_of_its_oxygens_on_Hf": 0.56}, "Ce": {"effective_coordination_number": 4.57, "oxygen_bond_angstrom": 2.21, "share_of_its_oxygens_on_Si": 0.2, "share_of_its_oxygens_on_Hf": 0.7}}, "Si_O_Si_bridges": 43, "oxygens_on_one_Si": 9, "O_O_bonds": 0}, "structure_from_the_learned_potentials": {"cell_angstrom": [10.5, 10.5, 28.0], "elements": "O Si O O O O Si O O O Si O O O Si O O Si O Si O Si O O O Si O Si Si O Si Si O O O O Si O O O O O Si O O O O O Si Si Si Si O O O O O O O O Si O O Si Si Si O O Si O Si O Hf O O O Hf Hf Hf O O O Hf Hf O O O Hf Hf O O Hf O O O O Hf O O Hf Hf Hf O O O O O O Hf O Hf O O O O O Hf O Hf Hf O Hf O Hf O O O O O O Hf O Hf O O O O O Hf Hf O O O O O Ce O Be O O O Be Be O Ce Be O O O O Be Be", "tags": "101011110110010110111010100010111101110000100001001010100100000101101100222222211122122112121111122112221122211121212121212121212211221212111211111111111111111111", "positions_angstrom": [[3.411, 0.712, 11.094], [9.276, 6.598, 8.72], [1.296, 9.966, 10.101], [2.996, 5.014, 5.002], [8.661, 4.432, 11.744], [9.004, 6.878, 12.828], [2.805, 3.949, 12.163], [3.108, 10.402, 13.672], [1.563, 6.036, 6.733], [8.712, 6.413, 10.192], [0.075, 0.248, 10.919], [9.256, 2.443, 7.287], [2.486, 1.594, 8.727], [0.029, 10.407, 12.452], [8.118, 1.306, 7.176], [9.272, 10.459, 9.985], [1.628, 4.592, 12.961], [5.619, 5.34, 8.274], [6.196, 3.497, 11.506], [2.708, 0.133, 9.809], [6.07, 8.696, 13.072], [3.418, 9.474, 7.256], [1.566, 4.087, 17.609], [8.483, 7.932, 8.201], [5.378, 0.832, 12.78], [4.455, 5.193, 5.705], [5.246, 6.572, 5.343], [1.819, 4.564, 6.07], [6.495, 10.129, 12.557], [4.248, 5.209, 7.363], [3.798, 0.936, 12.664], [1.441, 2.764, 9.692], [7.74, 2.792, 13.54], [2.475, 3.602, 10.575], [0.328, 7.123, 8.666], [4.134, 4.886, 12.149], [8.06, 1.428, 14.422], [3.169, 2.465, 12.973], [0.644, 3.569, 8.574], [4.739, 2.2, 7.42], [10.146, 8.079, 6.292], [4.772, 8.794, 6.681], [8.283, 6.017, 11.698], [6.522, 4.073, 7.754], [7.016, 1.912, 6.142], [3.622, 9.763, 8.859], [6.17, 6.789, 7.801], [6.812, 10.261, 10.921], [5.922, 2.996, 6.663], [5.887, 7.631, 6.428], [7.826, 0.716, 10.086], [8.675, 8.676, 6.776], [7.178, 2.425, 18.346], [8.685, 10.321, 6.824], [0.567, 1.815, 10.611], [0.257, 4.085, 5.967], [2.465, 3.141, 6.591], [3.903, 5.655, 15.697], [2.119, 8.528, 7.11], [7.323, 1.287, 8.591], [10.026, 3.853, 7.42], [3.101, 0.407, 6.524], [5.366, 3.873, 5.403], [5.549, 4.971, 11.369], [0.922, 7.451, 7.172], [7.717, 3.155, 11.972], [6.64, 6.046, 11.899], [9.201, 5.213, 7.821], [3.31, 9.306, 14.928], [5.255, 5.299, 9.813], [3.167, 1.871, 7.271], [7.318, 8.254, 5.938], [9.713, 2.481, 21.468], [8.358, 9.484, 22.928], [3.107, 5.98, 22.938], [8.358, 5.98, 22.93], [9.726, 5.979, 21.461], [7.056, 4.228, 22.567], [9.726, 9.482, 21.459], [7.315, 5.185, 17.508], [0.084, 9.287, 14.958], [4.243, 7.686, 17.341], [1.811, 7.73, 22.568], [7.063, 7.731, 22.559], [9.595, 4.072, 17.081], [8.299, 0.744, 20.978], [5.908, 2.482, 22.996], [0.475, 2.525, 16.779], [8.419, 7.911, 18.827], [3.05, 4.223, 20.987], [6.576, 7.554, 18.165], [1.803, 0.732, 22.575], [7.353, 9.878, 17.996], [4.404, 9.415, 19.277], [6.058, 4.222, 15.499], [9.806, 4.556, 14.294], [5.504, 9.27, 17.487], [0.655, 2.481, 22.998], [5.578, 4.228, 21.183], [5.697, 2.472, 16.82], [3.135, 4.333, 18.87], [4.473, 5.981, 21.466], [0.33, 4.228, 21.185], [5.918, 5.986, 22.988], [9.617, 2.518, 19.337], [9.465, 6.642, 15.804], [3.062, 7.733, 20.984], [5.577, 0.735, 21.183], [4.461, 2.482, 21.475], [4.766, 4.138, 17.676], [3.2, 0.659, 18.822], [1.847, 9.463, 18.788], [5.919, 9.479, 22.989], [8.209, 1.987, 11.002], [5.588, 7.732, 21.172], [1.801, 7.421, 16.915], [7.056, 0.733, 22.567], [4.79, 0.753, 17.469], [4.473, 9.482, 21.467], [0.725, 9.516, 17.054], [3.099, 2.484, 22.956], [2.882, 7.664, 18.818], [8.3, 4.222, 20.979], [8.381, 4.107, 18.77], [0.666, 5.984, 22.992], [1.817, 1.483, 17.751], [3.107, 9.484, 22.94], [3.896, 2.48, 19.422], [0.329, 0.735, 21.184], [3.048, 0.744, 20.989], [5.509, 6.06, 17.033], [1.381, 2.908, 15.041], [1.805, 4.228, 22.574], [8.35, 2.482, 22.947], [9.35, 5.962, 19.209], [0.34, 7.731, 21.175], [4.252, 6.016, 19.336], [8.313, 7.733, 20.974], [8.545, 0.807, 18.754], [0.436, 5.947, 17.409], [9.411, 9.585, 19.469], [0.665, 9.478, 22.991], [1.686, 6.057, 19.068], [1.31, 5.665, 15.337], [2.499, 9.964, 16.15], [8.096, 5.106, 15.205], [10.033, 7.969, 17.68], [2.811, 2.598, 14.681], [9.942, 0.67, 17.291], [2.697, 7.855, 14.495], [6.425, 6.963, 15.373], [0.882, 4.339, 14.362], [2.669, 6.608, 15.595], [4.925, 9.2, 15.353], [0.221, 7.224, 14.197], [5.882, 8.136, 14.51], [9.64, 1.288, 14.707], [7.758, 0.159, 13.433], [7.101, 1.538, 15.702], [4.076, 2.785, 15.43], [4.498, 4.3, 15.36], [10.248, 0.011, 14.0]]}, "structure_after_r2SCAN": {"cell_angstrom": [10.5, 10.5, 28.0], "elements": "O Si O O O O Si O O O Si O O O Si O O Si O Si O Si O O O Si O Si Si O Si Si O O O O Si O O O O O Si O O O O O Si Si Si Si O O O O O O O O Si O O Si Si Si O O Si O Si O Hf O O O Hf Hf Hf O O O Hf Hf O O O Hf Hf O O Hf O O O O Hf O O Hf Hf Hf O O O O O O Hf O Hf O O O O O Hf O Hf Hf O Hf O Hf O O O O O O Hf O Hf O O O O O Hf Hf O O O O O Ce O Be O O O Be Be O Ce Be O O O O Be Be", "tags": "101011110110010110111010100010111101110000100001001010100100000101101100222222211122122112121111122112221122211121212121212121212211221212111211111111111111111111", "positions_angstrom": [[3.418, 0.809, 11.028], [9.276, 6.598, 8.72], [1.31, 9.954, 10.063], [2.996, 5.014, 5.002], [8.708, 4.49, 11.649], [8.977, 6.991, 12.75], [2.797, 4.039, 12.112], [3.061, 10.526, 13.554], [1.563, 6.036, 6.733], [8.65, 6.452, 10.154], [0.078, 0.237, 10.858], [9.256, 2.443, 7.287], [2.486, 1.594, 8.727], [-0.002, 10.357, 12.375], [8.118, 1.306, 7.176], [9.287, 10.472, 9.9], [1.629, 4.756, 12.848], [5.619, 5.34, 8.274], [6.254, 3.523, 11.327], [2.711, 0.148, 9.797], [5.988, 8.783, 12.904], [3.418, 9.474, 7.256], [1.57, 4.355, 17.542], [8.483, 7.932, 8.201], [5.36, 0.973, 12.708], [4.455, 5.193, 5.705], [5.246, 6.572, 5.343], [1.819, 4.564, 6.07], [6.448, 10.239, 12.508], [4.248, 5.209, 7.363], [3.781, 1.067, 12.602], [1.451, 2.777, 9.694], [7.706, 2.878, 13.419], [2.482, 3.656, 10.523], [0.328, 7.123, 8.666], [4.168, 4.904, 12.116], [8.074, 1.552, 14.326], [3.122, 2.569, 12.908], [0.644, 3.569, 8.574], [4.739, 2.2, 7.42], [10.146, 8.079, 6.292], [4.772, 8.794, 6.681], [8.287, 6.064, 11.676], [6.522, 4.073, 7.754], [7.016, 1.912, 6.142], [3.622, 9.763, 8.859], [6.17, 6.789, 7.801], [6.813, 10.355, 10.888], [5.922, 2.996, 6.663], [5.887, 7.631, 6.428], [7.86, 0.753, 10.068], [8.675, 8.676, 6.776], [7.204, 2.736, 18.237], [8.685, 10.321, 6.824], [0.595, 1.803, 10.593], [0.257, 4.085, 5.967], [2.465, 3.141, 6.591], [3.898, 5.883, 15.609], [2.119, 8.528, 7.11], [7.323, 1.287, 8.591], [10.026, 3.853, 7.42], [3.101, 0.407, 6.524], [5.366, 3.873, 5.403], [5.572, 4.985, 11.339], [0.922, 7.451, 7.172], [7.762, 3.214, 11.863], [6.653, 6.033, 11.925], [9.201, 5.213, 7.821], [3.331, 9.488, 14.833], [5.244, 5.367, 9.801], [3.167, 1.871, 7.271], [7.318, 8.254, 5.938], [9.796, 2.816, 21.273], [8.442, 9.82, 22.734], [3.191, 6.316, 22.744], [8.441, 6.316, 22.735], [9.809, 6.315, 21.266], [7.14, 4.564, 22.373], [9.809, 9.817, 21.265], [7.307, 5.433, 17.337], [0.159, 9.504, 14.903], [4.283, 8.005, 17.155], [1.894, 8.066, 22.374], [7.146, 8.067, 22.365], [9.607, 4.411, 16.917], [8.383, 1.08, 20.783], [5.992, 2.818, 22.802], [0.471, 2.83, 16.738], [8.465, 8.269, 18.653], [3.133, 4.559, 20.792], [6.642, 7.843, 17.958], [1.887, 1.068, 22.381], [7.407, 10.149, 17.893], [4.478, 9.726, 19.092], [6.061, 4.413, 15.31], [9.809, 4.78, 14.161], [5.562, 9.558, 17.317], [0.739, 2.816, 22.803], [5.662, 4.564, 20.989], [5.758, 2.75, 16.694], [3.187, 4.641, 18.708], [4.557, 6.317, 21.271], [0.413, 4.564, 20.99], [6.001, 6.322, 22.793], [9.7, 2.842, 19.108], [9.488, 6.941, 15.648], [3.146, 8.068, 20.789], [5.661, 1.07, 20.989], [4.545, 2.818, 21.28], [4.813, 4.413, 17.515], [3.264, 0.955, 18.639], [1.909, 9.752, 18.663], [6.002, 9.815, 22.795], [8.312, 2.033, 10.934], [5.672, 8.068, 20.977], [1.833, 7.679, 16.775], [7.14, 1.069, 22.372], [4.847, 1.03, 17.288], [4.556, 9.818, 21.273], [0.758, 9.85, 16.957], [3.183, 2.819, 22.762], [2.933, 7.972, 18.646], [8.384, 4.557, 20.784], [8.412, 4.424, 18.604], [0.75, 6.32, 22.797], [1.836, 1.695, 17.567], [3.19, 9.819, 22.745], [3.939, 2.785, 19.222], [0.413, 1.071, 20.99], [3.132, 1.08, 20.794], [5.512, 6.34, 16.926], [1.355, 3.147, 14.972], [1.888, 4.564, 22.38], [8.433, 2.818, 22.752], [9.397, 6.281, 19.011], [0.424, 8.067, 20.98], [4.339, 6.331, 19.116], [8.396, 8.069, 20.78], [8.575, 1.124, 18.594], [0.455, 6.25, 17.304], [9.516, 9.929, 19.269], [0.749, 9.814, 22.796], [1.745, 6.364, 18.936], [1.318, 5.894, 15.211], [2.572, 10.186, 16.057], [8.079, 5.374, 15.061], [10.08, 8.277, 17.526], [2.775, 2.776, 14.652], [9.931, 0.987, 17.102], [2.73, 8.048, 14.374], [6.422, 7.17, 15.222], [0.874, 4.566, 14.264], [2.668, 6.831, 15.478], [4.964, 9.442, 15.173], [0.248, 7.463, 14.091], [5.849, 8.312, 14.371], [9.662, 1.437, 14.473], [7.681, 0.227, 13.437], [7.194, 1.752, 15.65], [4.056, 3.012, 15.339], [4.494, 4.519, 15.282], [10.281, 0.146, 13.906]]}, "run_times": ["melt and quench of 2 cells with the learned potential PET-MAD, 64 runs (162 atoms): 1,854 to 4,591 s each on 4 vCPUs (AMD EPYC, Intel Xeon).", "r²SCAN relaxation, 128 runs (162 atoms): 320 to 6,192 s each on 16 vCPUs (AMD EPYC, Intel Xeon).", "HSE06 single point, 4 runs (162 atoms): 455 to 1,738 s each on 16 vCPUs (AMD EPYC, Intel Xeon)."]}